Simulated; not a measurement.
{"film": "amorphous InGaZnO₄ of low density (5.53 g/cm³)", "defect": "an added water molecule", "series": "Water molecules in amorphous InGaZnO₄ of low density (5.53 g/cm³), from site to site", "method": "Plane-wave PAW DFT in our DFT code, at the one k-point (¼, ¼, ¼) and at the film's own fixed lattice. r²SCAN found the structures, with the middle of a smooth cutoff at 330 eV in the searches and then at 540 eV. HSE06, DD-PBE0 and HISS are single points at those structures, at 510 eV. DD-PBE0 has 1/ε∞ = 0.292 of exact exchange, by the film's calculated ε∞, and HISS is a double range-separated hybrid. An even number of electrons was relaxed without spin, and then tested for a lower magnetic state in r²SCAN, but not in the hybrids. \"HSE06, relaxed\" is no single point, but has each structure converged again in HSE06. At each charge DFT relaxed starting structures about the site. Where a first round of those gave a form of the wanted sort, with an even number of electrons, a learned potential proposed more. The lowest form of that sort was taken, which needn't be the lowest in the cell. Where hops were searched, it then settled, step by step, into any lower minimum that it reaches with its charge kept, either over less than 0.2 eV or, if that minimum is no hop away, by a way no higher than its lowest hop. The film wasn't annealed about it. Only the neutral molecule was searched, whole or split into two hydroxyls. For those, each H in turn was also tried on every O within 6 Å of the chosen one, so they needn't be neighbours. The first starts lay within about 3.5 Å of the chosen O, and were followed wherever they relaxed to. No dispersion correction was added, which would lower a molecule's energy in the film. Its turning and rattling are treated as harmonic vibrations, which is crude in a wide void. A formation energy counts from the free molecule at rest. The edges are from a 2×2×2 mesh through Γ. Electrons that spread over more than a quarter of the atoms are the band's, and give no value. Atoms' charges and spins, lengths and harmonic wavenumbers are r²SCAN's, the last with all but the defect's own atoms held. A free energy adds the ideal gases, those atoms' modes and an O₂'s spin states, less the chosen O's three modes for each O of the film that those atoms include or replace, and no other change in the film's vibrations or edges. To see whether the glass itself had relaxed, each of r²SCAN's forms was undone and relaxed, which can miss a gain. A form one hop away wasn't, and may include one. It's the end of a hop that was recorded, and others may end lower. In, Ga and Zn count as bonded to O, F or N within 2.65, 2.35 and 2.5 Å, and to Cl within 0.35 more. Two anions are bonded within 2.1 Å, or 2.3 with Cl. A metal's count of O leaves out an added O₂. Its bond to O is broken or made if it passes that length by 0.15 Å on both sides. Coordinates are in Å from the middle of the defect's anions, or from the O that has most of a lone hole, as are a form's distances to the chosen site and to other forms. The film's change leaves out any atom that is added or taken out, with its bonds.", "film's_making": "The film is modelled by 8 cubic, periodic and stoichiometric cells of 168 atoms, with no surface and no hydrogen of their own. A learned potential cooled each from a melt, at 10 K/ps from 1,900 to 700 K, in a swollen box that it then released, which left it less dense, with wider voids. r²SCAN relaxed the cells to zero pressure, though a cube keeps a shear stress of about 1 GPa, and aged them: it put a vacancy (neutral, and +2) or a proton at each O, or a hydride beside each metal atom, relaxed, undid that and relaxed again, and kept any form that was over 0.04 eV lower with no O–O or metal–metal bond. A wider search can still find lower ones. A sputtered or ALD film isn't made so, and its structure may differ.", "known_errors": "At 30 sites of ten such defects in three compositions, r²SCAN's search was repeated with up to twice the starts and other random shakes. Of their 55 forms, 51 kept their energy within 0.05 eV. The other four differed by 0.3 to 0.5 eV (20 to 35% of r²SCAN's mean gap), two each way, so a search can miss a lower form. In cells four times as large, relaxed again in r²SCAN at the lower cutoff and with no new search, 55 formation energies moved by 0.13 eV, and 39 levels by 0.12 (root mean squares; both about 9% of that gap). Those of charged added O, of two holes and of two trapped electrons moved by up to 0.5. At the same structures, 16 r²SCAN levels differed in VASP by 0.04 eV, and 47 formation energies by 0.08 (root mean squares; 3 and 6% of that gap).", "lab_check": "No energy or level of this defect in an amorphous film was compared with a measurement, so those and their trends with composition are unchecked. In crystals, the enthalpies of making Zn(OH)₂, GaOOH and In(OH)₃ from their metals' oxides and water vapour were compared with measured ones, at 298 K and with r²SCAN's harmonic modes. HSE06's were 20% off (0.14 eV for each H₂O; a root mean square), within our bar of 0.2 eV, DD-PBE0's 19%, HISS's 18% and r²SCAN's 6%. HSE06's changes between metals were off by 97% of the measured changes (0.2 eV), which misses our bar of 50%, mostly as it binds GaOOH's water too weakly. The other hybrids' were about as far off, and r²SCAN's by 25%.", "cell": {"atoms": "In24 Ga24 Zn24 O96", "side_Å": 13.14, "film's_density_g/cm³": 5.53}, "site": "cell 7, site 113, an O that was chosen beside its cell's widest void", "cell's_gap_eV": {"r²SCAN": 1.52, "HSE06": 2.67, "DD-PBE0": 3.78, "HISS": 3.57, "HSE06, relaxed": 2.71}, "charges": [{"charge": "0", "starting_structures": "166", "it_is": "two hydroxyls", "its_anions": [{"atom": "O", "its_metals_(and_how_many_O_each_has)": "Ga at 1.94 Å (4 O), In at 2.27 Å (6 O)", "Bader_charge_e": -1.29}, {"atom": "O", "its_metals_(and_how_many_O_each_has)": "Zn at 1.94 Å (4 O), In at 2.09 Å (5 O)", "Bader_charge_e": -1.27}], "hydrogen": [{"nearest_O_Å": 0.979, "next_O_Å": 1.75, "between_those_O_Å": 2.72, "nearest_O's_metals": "Zn at 1.94 Å (4 O), In at 2.09 Å (5 O)", "other_H_Å": 4.613, "Bader_charge_e": 0.6}, {"nearest_O_Å": 0.974, "next_O_Å": 2.35, "between_those_O_Å": 3.29, "nearest_O's_metals": "Ga at 1.94 Å (4 O), In at 2.27 Å (6 O)", "other_H_Å": 4.613, "Bader_charge_e": 0.61}], "from_the_chosen_site_Å": 1.73, "film's_change": {"furthest_move": "Zn by 0.81 Å", "move_over_0.5_Å": "3 Zn and 3 O", "bonds_broken": "1 In–O, 1 Ga–O and 3 Zn–O", "bonds_made": "1 In–O and 3 Zn–O"}, "its_own_atoms'_wavenumbers_cm⁻¹": [3610, 3407, 1111, 946, 828, 718, 549, 432, 348, 329, 247, 233], "formation_energy_eV": {"r²SCAN": -1.62, "HSE06": -1.4, "DD-PBE0": -1.48, "HISS": -1.74, "HSE06, relaxed": -1.39}, "to_add_for_a_free_energy_eV": {"against": "0.01 bar of H₂O"}, "lowest_form_of_the_other_sort": {"it_is": "a whole molecule", "its_anions": [{"atom": "O", "its_metals_(and_how_many_O_each_has)": "In at 2.39 Å (6 O)", "Bader_charge_e": -1.29}], "hydrogen": [{"nearest_O_Å": 1.005, "next_O_Å": 1.68, "between_those_O_Å": 2.66, "nearest_O's_metals": "In at 2.39 Å (6 O)", "other_H_Å": 1.57, "Bader_charge_e": 0.63}, {"nearest_O_Å": 0.99, "next_O_Å": 1.84, "between_those_O_Å": 2.73, "nearest_O's_metals": "In at 2.39 Å (6 O)", "other_H_Å": 1.57, "Bader_charge_e": 0.65}], "from_the_chosen_site_Å": 2.81, "film's_change": {"furthest_move": "Zn by 0.69 Å", "move_over_0.5_Å": "1 Zn and 1 O", "bonds_broken": "1 Ga–O and 1 Zn–O", "bonds_made": "1 In–O and 1 Zn–O"}, "atoms_within_3.5_Å_xyz": "O 0.00 0.00 0.00; H -0.17 -0.97 -0.07; H 0.54 0.21 -0.82; In 1.09 1.23 1.74; O 1.83 0.52 -1.86; O -1.24 -2.34 -0.70; O -1.61 2.29 -0.19; In -2.35 1.05 1.23; O 2.26 -1.94 -0.23; O -0.75 1.02 2.72; Ga 2.96 -0.26 -0.62; O 1.51 -0.73 2.61; O 2.93 1.01 0.74; Zn -1.88 1.66 -2.00; Ga -2.70 -1.54 -1.40; O -3.42 -0.49 -0.03", "its_own_atoms'_wavenumbers_cm⁻¹": [3300, 2937, 1669, 985, 749, 657, 288, 226, 168], "formation_energy_eV": {"r²SCAN": -1.17, "HSE06": -0.89, "DD-PBE0": -0.92, "HISS": -1.04, "HSE06, relaxed": -0.87}, "to_add_for_a_free_energy_eV": {"against": "0.01 bar of H₂O", "100 °C": 0.82}}}], "two_hydroxyls_over_the_whole_molecule_eV": {"r²SCAN": -0.45, "HSE06": -0.51, "DD-PBE0": -0.56, "HISS": -0.7, "HSE06, relaxed": -0.52}, "note_on_the_runs": "A run of rough relaxations has up to four, with the time of all and the steps of the longest.", "run_times": ["rough r²SCAN relaxations of a search, in our DFT code, 44 runs (168 to 171 atoms): 269 to 2,458 s each on 4 vCPUs (AMD EPYC, Intel Xeon).", "relaxations with a learned potential, and not DFT (171 atoms): 6 s on one shared H100.", "r²SCAN relaxation and single point, in our DFT code, 5 runs (168 to 171 atoms): 217 to 1,057 s each on 8 vCPUs (AMD EPYC, Intel Xeon).", "single points in HSE06, DD-PBE0, HISS, with the search for lower states, in our DFT code, 2 runs (171 atoms): 43 s each on one H100.", "HSE06 relaxation and single point, in our DFT code, 2 runs (171 atoms): 23 s each on one H100.", "r²SCAN force constants by finite differences, in our DFT code, 3 runs (168 to 171 atoms): 221 to 2,072 s each on 8 vCPUs (AMD EPYC, Intel Xeon).", "the molecule H₂O in each method, with its modes, in our DFT code (3 atoms): 163 s on 8 vCPUs (AMD EPYC).", "rough r²SCAN relaxations of a search, in our DFT code (168 atoms): 57 s on 8 vCPUs (AMD EPYC).", "single points in HSE06, DD-PBE0, HISS, with the search for lower states, in our DFT code (168 atoms): 45 s on one H200.", "HSE06 relaxation and single point, in our DFT code (168 atoms): 27 s on one H200.", "single points in r²SCAN, HSE06, DD-PBE0, HISS, with the search for lower states, in our DFT code (168 atoms): 142 s on one H200.", "single points in HSE06, with the search for lower states, in our DFT code (168 atoms): 36 s on one H200."]}